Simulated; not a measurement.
{"formula": "SbSBr", "space_group": "Pnma", "property": "relaxed structure and ground state", "method": {"name": "r²SCAN+rVV10", "program": "dft", "spin_orbit_shift_from": {"band gap": "r²SCAN+rVV10+SOC", "formation energy": "r²SCAN+rVV10+SOC"}, "in_general": "The crystal is relaxed with density functional theory in a plane-wave PAW code, using r²SCAN+rVV10, with spin. That is r²SCAN, a meta-GGA functional, with the nonlocal rVV10 term for dispersion forces. DFT starts from a learned potential's guess (PET-MAD or PET-OMat) where that lies near the starting structure, and from the starting structure too where the guess goes far. A few collinear magnetic orders are tried wherever a moment survives, and the relaxation keeps the starting symmetry unless such an order lowers it. All this is at 0 K, for perfectly ordered crystals, without zero-point energy, spin–orbit coupling or a Hubbard U."}, "values": {"volume_Å3_per_atom": 26.79, "density_g_per_cm3": 4.83, "formation_energy_eV_per_atom": -0.518, "cohesive_energy_eV_per_atom": 2.97, "band_gap_eV": 1.96, "least_direct_gap_eV": 2.11, "formation_energy_with_spin_orbit_eV_per_atom": -0.507, "band_gap_with_spin_orbit_eV": 1.88, "magnetic_order": "none"}, "structure": {"cell": {"a": 8.332, "b": 3.948, "c": 9.774}, "sites": [["Sb", "4c", 0.1199, 0.25, 0.1331], ["S", "4c", 0.339, 0.25, 0.4531], ["Br", "4c", 0.0129, 0.25, 0.6762]], "relaxed_in": "r²SCAN+rVV10", "starting_structure": "a measured one from the Crystallography Open Database", "before_relaxation": {"space_group": "Pnma", "cell": {"a": 8.178, "b": 3.934, "c": 9.7}, "sites": [["Sb", "4c", 0.1231, 0.25, 0.1321], ["S", "4c", 0.337, 0.25, 0.4518], ["Br", "4c", 0.0132, 0.25, 0.6768]]}}, "measured": ["Measured at an unlisted temperature: a = 8.178 Å, b = 3.934 Å and c = 9.700 Å (Inushima, Journal of Physics and Chemistry of Solids 60, 587, 1999; COD 1521208). The relaxed volume is 3.0% larger. In the measured cell, the relaxed fractional coordinates put every atom within 0.03 Å of its measured place."], "notes_on_the_results": {"notes": ["Relaxed SbSBr: space group Pnma, 12 atoms in the primitive cell, 26.79 Å³ per atom, 4.83 g/cm³", "Neighbours: Sb has 3 S (1 at 2.49 and 2 at 2.67 Å) and 2 Br at 2.93 Å. S has 3 Sb (1 at 2.49 and 2 at 2.67 Å). Br has 2 Sb at 2.93 Å (85° apart). The shortest Sb–Sb distance is 3.83 Å.", "The strongest bonds, judged by their lengths, form chains, and the shortest contact between those is S–Br at 3.48 Å.", "Formation energy: −0.518 eV per atom, from rhombohedral Sb (space group R-3m), orthorhombic S₈ (space group Fddd) and solid Br₂ (space group Cmce).", "Magnetism: no moments survive from a start with parallel spins.", "Band gap (r²SCAN+rVV10): 1.96 eV, indirect, from a point near k = (0, 0.22, 0) to a point near k = (0.25, 0, 0.33). The least direct gap is 2.11 eV, at a point near k = (0.21, 0, 0.37). Here k is in the reciprocal axes of the conventional cell.", "Band gap in r²SCAN+rVV10, with spin–orbit coupling: 1.88 eV, against 1.96 eV without it. With it the least direct gap is 2.01 eV.", "In r²SCAN+rVV10 the coupling raises the formation energy by 0.011 eV per atom, to −0.507."]}, "run_times": {"this_calculation": ["r²SCAN+rVV10 single point, 2 runs (12 atoms): 5 s (20 k-points) and 12 s (36 k-points, spin-polarised) on 4 vCPUs (AMD EPYC).", "r²SCAN+rVV10 relaxation, 2 runs (12 atoms): 9 s (36 k-points, 9 steps) and 9 s (126 k-points, 2 steps) on 16 vCPUs (Intel Xeon).", "r²SCAN+rVV10 single point with band energies, 2 runs (12 atoms, 36 k-points): 6 s (bands at 69 k-points) and 7 s (bands at 33 k-points) on 16 vCPUs (Intel Xeon).", "r²SCAN+rVV10 single point with band energies (12 atoms, 36 k-points, bands at 7 k-points): 6 s on 4 vCPUs (AMD EPYC).", "r²SCAN+rVV10+SOC single point with band energies (12 atoms, 20 k-points, bands at 15 k-points): 23 s on 16 vCPUs (Intel Xeon).", "Together these used 16 vCPU-minutes."]}}